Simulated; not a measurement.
{"material": "amorphous Ge₃₁Se₅₇S₁₂", "nominal_atomic_percent": {"Ge": 31.0, "S": 12.0, "Se": 57.0}, "how_its_cells_were_made": "A learned potential (a NEP) cooled 6 melts of about 100 atoms (starting temperature 1200 K) at 0.7 K/ps, under 0.3 GPa, and another, PET-MAD, annealed them. VASP, in r²SCAN+rVV10 without spin, then relaxed each glass's atoms and volume at 0 K. The melts were cooled under a load, which was chosen to bring six trial glasses near their measured densities. So fast a quench leaves more disorder than a real glass has, and the composition may really crystallise or unmix.", "cell": "Number 2 of 6. One cell's values scatter about the glass's.", "atoms_in_the_cell": {"Ge": 31, "S": 12, "Se": 57}, "structure": {"method": "A learned potential's quench, last relaxed in r²SCAN+rVV10 by our DFT code.", "cubic_cell_side_angstrom": 14.563, "positions_angstrom": {"Ge": [[14.55, 6.51, 1.29], [3.04, 5.92, 7.65], [12.41, 0.81, 4.51], [7.04, 9.37, 6.86], [4.13, 10.9, 13.7], [2.25, 6.84, 10.36], [5.44, 1.19, 8.8], [2.42, 1.88, 13.49], [8.56, 4.02, 2.21], [13.75, 13.27, 2.73], [3.44, 13.95, 7.36], [9.01, 0.44, 3.3], [5.86, 5.34, 2.94], [9.96, 4.33, 11.61], [7.75, 2.8, 10.16], [9.9, 8.56, 8.8], [6.95, 8.74, 3.38], [12.76, 2.82, 9.92], [12.07, 12.03, 13.81], [11.33, 4.95, 0.24], [12.62, 3.69, 6.78], [12.09, 14.12, 11.47], [1.77, 12.33, 5.24], [7.44, 12.09, 4.6], [12.14, 7.28, 6.42], [7.16, 9.49, 0.05], [9.74, 9.75, 12.2], [14.44, 3.23, 0.1], [2.05, 8.07, 13.15], [4.72, 14.53, 13.2], [7.15, 12.07, 12.38]], "S": [[10.9, 10.12, 14.07], [12.01, 4.7, 10.9], [5.16, 7.42, 3.3], [14.49, 4.4, 2.03], [8.36, 8.55, 1.67], [7.62, 11.65, 14.51], [4.96, 9.19, 0.35], [2.95, 4.86, 9.62], [10.55, 5.03, 2.34], [9.59, 5.44, 13.51], [4.76, 13.64, 9.15], [9.24, 2.22, 11.76]], "Se": [[4.61, 2.01, 14.41], [7.56, 4.38, 4.33], [7.88, 8.37, 12.68], [10.57, 10.38, 7.42], [2.02, 4.46, 6.09], [4.19, 12.95, 0.33], [13.58, 11.59, 1.06], [13.19, 12.03, 11.72], [14.02, 8.37, 2.66], [5.45, 2.62, 10.69], [14.35, 3.84, 8.56], [11.14, 1.76, 8.51], [3.91, 1.7, 7.07], [7.57, 8.62, 9.04], [2.24, 6.83, 0.6], [9.69, 11.62, 4.12], [8.36, 8.27, 5.21], [12.72, 6.84, 14.39], [2.85, 0.31, 11.75], [11.08, 8.36, 10.83], [6.91, 5.06, 0.85], [1.64, 9.15, 3.25], [0.35, 7.21, 11.71], [4.77, 8.83, 6.64], [3.95, 7.54, 11.85], [12.73, 0.75, 2.15], [1.55, 13.33, 3.11], [7.32, 11.71, 6.96], [12.65, 9.53, 6.66], [12.17, 2.88, 14.09], [10.91, 14.07, 13.59], [1.28, 9.97, 5.41], [10.2, 1.46, 5.09], [1.34, 3.9, 12.89], [8.31, 5.11, 10.09], [12.81, 13.02, 4.91], [7.73, 1.47, 8.19], [6.89, 14.4, 12.25], [10.41, 6.48, 7.7], [1.11, 13.43, 7.26], [8.64, 1.78, 1.39], [5.87, 10.85, 3.31], [9.89, 13.05, 2.29], [4.12, 12.49, 5.64], [13.46, 5.79, 5.41], [1.83, 7.86, 8.26], [5.21, 6.5, 6.87], [5.18, 11.02, 11.58], [3.77, 4.18, 2.9], [13.77, 1.21, 11.32], [2.44, 5.67, 4.13], [0.86, 1.13, 0.54], [10.7, 14.18, 9.56], [14.03, 2.15, 5.49], [9.04, 11.66, 10.98], [6.91, 14.37, 4.26], [1.84, 10.41, 13.47]]}}, "density": {"method": "The volume that VASP's r²SCAN+rVV10 gave after the learned potential's quench.", "known_error": "It was about 4% under the measured density in 32 chalcogenide glasses and films.", "g_per_cm3": 3.84}, "thermal_conductivity": {"method": "Calculated by the harmonic theory of Allen and Feldman, in r²SCAN+rVV10 without spin, by our plane-wave PAW DFT code. That relaxed the cell's atoms again at its volume, to 0.003 eV/Å, and found its force constants by perturbation theory, at 300 eV and Γ. They were interpolated to 4×4×4 wavevectors, with the long-ranged forces of the Born charges. A mode's diffusivity sums its couplings to the others by the heat flux, and we gave that sum's delta function a Gaussian's standard deviation of 0.46 meV, which is four spacings of the lower half of the modes. The modes have Bose–Einstein statistics, and the structure is frozen at every temperature. Anharmonicity, the long free paths of sound waves, any electrons' heat and a film's interfaces are left out.", "known_error": "It usually reads low, and it failed its check on changes. For about 35 chalcogenide glasses and films at room temperature, it gave a median of about 0.75 of the measured value, and 0.6 to 1.15 for eight in ten. Most bulk selenides read about 0.7, as did Ge₂Sb₂Te₅, the best-measured film, while one laboratory's films and two Te-rich glasses mostly read high. It followed the changes among bulk Ge–Ga–Se glasses, but among like tellurides it did worse than assuming none. Other temperatures are unchecked, and many such glasses soften or crystallise below 600 K.", "at_300_k_w_per_m_k": 0.158, "along_x_y_and_z_at_300_k_w_per_m_k": [0.155, 0.158, 0.159], "by_temperature_w_per_m_k": {"100 K": 0.139, "150 K": 0.149, "200 K": 0.154, "250 K": 0.156, "300 K": 0.158, "400 K": 0.159, "500 K": 0.16, "600 K": 0.16}}, "dielectric_response": {"method": "Perturbation theory in r²SCAN+rVV10 by our DFT code, on one shifted k-point, with the ions' part from the harmonic modes at Γ. One soft mode can dominate that part in a cell.", "known_error": "These weren't checked against measurements, and defect levels in a quenched cell's gap can inflate them. In 99 chalcogenide cells the electronic constant was a median 6% above that of a method in VASP, and the static one 9%.", "electronic_dielectric_constant": 5.52, "static_dielectric_constant": 7.26, "mean_born_charges_e": {"Ge": 2.37, "S": -1.5, "Se": -0.97}}, "run_times": ["r²SCAN+rVV10 relaxation, perturbation theory with a field and Allen–Feldman sums in our DFT code (100 atoms): 1,025 s on 16 vCPUs (AMD EPYC)."]}